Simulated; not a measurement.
{"formula": "HfNbMo", "space_group": "Amm2", "property": "plasma frequency and Fermi velocity", "method": {"name": "r²SCAN", "program": "The DFT code and BoltzTraP2 26.3.1", "known_error": "In our tests on 28 metals, its plasma frequencies missed the measured ones by 13% in the median and were mostly too high, most of all in the magnets Fe and FeSn, at 1.7 and 2.6 times the measured."}, "notes": ["BoltzTraP2 interpolated the bands from 1056 irreducible k-points. The sums over the Fermi surface are at 300 K, without spin–orbit coupling. The plasma frequency is Drude's, unscreened. All electrons are taken to have one mean free path λ, which isn't calculated. Correlations that make electrons heavier are left out."], "structure": {"cell": {"a": 8.796, "b": 5.489, "c": 9.341}, "sites": [["Hf", "4c", 0.1933, 0, 0], ["Hf", "4c", 0.318, 0, 0.3343], ["Nb", "4c", 0.2552, 0, 0.6655], ["Nb", "4d", 0, 0.243, 0.2531], ["Mo", "2a", 0, 0, 0.4985], ["Mo", "2b", 0.5, 0, 0.8381], ["Mo", "4e", 0.5, 0.2422, 0.0811]], "relaxed_in": "r²SCAN", "starting_structure": "a calculated one from the Alexandria database"}, "values": {"plasma_frequency_eV": 3.93, "rms_fermi_velocity_1e5_m_per_s": 3.51, "resistivity_times_mean_free_path_1e-16_ohm_m2": 12.1, "lowest_plasma_frequency_eV": 2.26, "highest_plasma_frequency_eV": 4.62, "resistivity_times_mean_free_path_along_best_axis_1e-16_ohm_m2": 8.83, "resistivity_times_mean_free_path_along_worst_axis_1e-16_ohm_m2": 37.2}, "ground_state": {"method": "r²SCAN", "program": "dft", "energy_above_hull_meV_per_atom": 25, "magnetic_order": "none"}, "notes_on_the_results": {"notes": ["The plasma frequency is 4.62 eV along c, 4.47 along b and 2.26 along a, with a root mean square of 3.93. On their own k-mesh, these sums have 0.90 states per eV and atom at the Fermi level.", "The resistivity times λ is 8.83 × 10⁻¹⁶ Ω m² along c, 9.27 along b and 37.2 along a, with a harmonic mean of 12.1.", "The remaining notes are on the crystal's structure and ground state.", "Another structure of this formula, one from Alexandria in space group Imma, lies 21 meV per atom below the crystal."]}, "run_times": {"this_property": ["r²SCAN single point with band energies, 7 runs (12 atoms, 180 k-points): from 22 s (bands at 78 k-points) to 2.5 min (bands at 1,056 k-points) on 16 vCPUs (Intel Xeon), summing to 8.0 min.", "BoltzTraP2, band interpolation and Boltzmann transport, 4 runs (12 atoms, 14 bands): from 4 s (428 irreducible k-points) to 13 s (1,056 irreducible k-points) on 4 vCPUs (AMD EPYC), summing to 27 s.", "Together these used 2.2 vCPU-hours."]}}